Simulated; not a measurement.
{"formula": "V2OF5", "space_group": "Pc", "property": "orbital make-up of the electronic states", "method": {"name": "r²SCAN+U (U = 1 eV on V), with Löwdin's projections of the states", "program": "our DFT code", "known_error": "In our tests on eleven compounds of Cr to Ni, VASP's U, which acts on other orbitals than our DFT code's, gave the d states 1 to 9 points more of the valence edge, in one made the lowest empty state another band's, and moved the d states' centre up by up to 0.4 eV and the anion's p down by up to 0.6 in the five where those were compared, while another choice of orbitals often changes a share by 10 to 60% of itself."}, "notes": ["Our DFT code projects the states on free atoms' orbitals, made orthogonal by Löwdin's method, and our own script averages over energy, so counts and shares are approximate.", "A shell's centre is the mean energy of the middle 80% of its filled states, over all its element's atoms, and its marks are the means around their 10% and 90% points. Its count includes its share of the bonds, so a formally empty shell has one too.", "What a shell has below the lowest energy that is counted, as in the 2s bands of N, O and F, is left out, so its count can be short.", "Energies are from the valence-band top, and states are counted down to −12 eV. A shell may have gaps between its marks, so its centre is a mean and needn't be a level. Weight in a distant band can pull a mark far out, and the centre too.", "The U lowers the filled states of the shell that it acts on and raises the empty ones, so these figures depend on its size.", "The shares of the highest filled and the lowest empty state are means over any states that are degenerate with them. Those within 0.3 eV can differ, since a flatter band nearby can outweigh that state.", "The rest of the states lies in shells that aren't named, such as most elements' outer s, or in no orbital, as between the atoms. Most metals' empty p shells aren't projected on, so their neighbours' counts and shares take in part of that weight.", "The remaining notes are on the crystal's structure and ground state.", "In our tests on five chlorides and bromides, the gap in r²SCAN with a U was up to 1.5 eV too narrow. We have tested no fluoride, whose gap may be several eV too narrow.", "r²SCAN+U can choose the wrong magnetic order, or give one to a crystal that really has none."], "caution": "The crystal's structure or ground state is in some doubt; see the notes after the results.", "values": {"filled_shells": {"V 3d": {"electrons_per_atom": 2.9, "centre_eV": -3.14, "lower_mark_eV": -6.6, "upper_mark_eV": -0.2}, "O 2p": {"electrons_per_atom": 4.6, "centre_eV": -3.78, "lower_mark_eV": -5.8, "upper_mark_eV": -2.8}, "F 2p": {"electrons_per_atom": 5.6, "centre_eV": -4.99, "lower_mark_eV": -6.7, "upper_mark_eV": -3.4}}, "shares_within_0.3_eV_of_the_valence_band_top_percent": {"V 3d": 80, "F 2p": 16, "O 2p": 3, "the rest": 1}, "shares_within_0.3_eV_of_the_conduction_band_bottom_percent": {"V 3d": 86, "F 2p": 10, "O 2p": 2, "the rest": 2}, "shares_of_the_highest_filled_state_percent": {"V 3d": 78, "F 2p": 18, "O 2p": 3, "the rest": 1}, "shares_of_the_lowest_empty_state_percent": {"V 3d": 88, "F 2p": 9, "O 2p": 2, "the rest": 2}, "other_spins_edge_below_the_valence_band_top_eV": 2.78, "other_spins_edge_above_the_conduction_band_bottom_eV": 1.11, "top_and_bottom_have_opposite_spins": false}, "structure": {"cell": {"a": 5.293, "b": 5.103, "c": 7.413, "beta": 93.36}, "sites": [["V", "2a", 0, 0.0017, 0], ["V", "2a", 0.4735, 0.4825, 0.995], ["O", "2a", 0.217, 0.3036, 0.9602], ["F", "2a", 0.3031, 0.196, 0.5548], ["F", "2a", 0.5097, 0.3935, 0.2518], ["F", "2a", 0.7003, 0.1963, 0.9456], ["F", "2a", 0.79, 0.3083, 0.5496], ["F", "2a", 0.9996, 0.1044, 0.2511]], "relaxed_in": "r²SCAN+U (U = 1 eV on V)", "starting_structure": "a calculated one from the Materials Project"}, "ground_state": {"method": "r²SCAN+U", "program": "our DFT code", "energy_above_hull_meV_per_atom": 6, "magnetic_order": "ferromagnetic"}, "notes_on_the_results": {"notes": ["The remaining notes are on the crystal's structure and ground state.", "The crystal lies 6 meV per atom above another structure of this formula, one from the Materials Project in space group P3_2.", "The electrons with a U may settle in several states, and this is the lowest that a search found in this cell."]}, "run_times": {"this_property": ["Our DFT code, r²SCAN+U single point with density of states (16 atoms, 100 k-points, 968-point k-mesh for the density of states, spin-polarised): 1.7 min on 16 vCPUs (AMD EPYC)."]}}